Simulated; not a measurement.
{"material": "amorphous Hf₅₁Ti₃₅Zr₁₄ oxide", "nominal_atomic_percent": {"Hf": 17.0, "O": 66.67, "Ti": 11.67, "Zr": 4.67}, "how_its_cells_were_made": "The learned potential PET-MAD-S 1.6 cooled 6 melts of about 100 atoms (starting temperature 3700 to 4400 K) at 81 to 98 K/ps, with its pressure corrected to DFT's, to 45% of their starting temperature, and then to 300 K in a few ps. VASP, in r²SCAN+rVV10 without spin, then relaxed each glass's atoms and volume at 0 K. Springs kept the hot anions from pairing. So fast a quench leaves more disorder than a real glass has, and the composition may really crystallise or unmix.", "cell": "Number 1 of 6. One cell's values scatter about the glass's.", "atoms_in_the_cell": {"Hf": 17, "O": 68, "Ti": 12, "Zr": 5}, "structure": {"method": "A learned potential's quench, last relaxed in r²SCAN+rVV10 by our DFT code.", "cubic_cell_side_angstrom": 10.575, "positions_angstrom": {"Hf": [[0.45, 5.24, 10.33], [8.6, 3.29, 10.33], [5.56, 9.31, 4.49], [4.78, 1.44, 1.58], [5.66, 4.61, 0.19], [2.53, 6.28, 5.54], [6.95, 3.77, 6.97], [2.16, 2.5, 10.12], [7.96, 0.99, 2.33], [3.25, 9.84, 9.68], [10.43, 4.25, 6.43], [2.86, 7.91, 1.89], [1.23, 9.96, 7.3], [5.24, 6.38, 3.51], [8.09, 7.07, 5.3], [8.56, 6.13, 8.6], [5.36, 1.71, 4.5]], "O": [[6.83, 0.16, 3.88], [1.45, 9.52, 3.07], [4.54, 7.42, 5.47], [6.38, 2.34, 2.65], [0.28, 10.35, 5.51], [4.61, 8.52, 8.63], [0.42, 6.0, 5.52], [1.81, 7.13, 3.64], [8.57, 1.89, 8.77], [6.29, 5.12, 2.1], [4.27, 8.69, 0.51], [9.91, 10.27, 8.02], [6.69, 3.11, 5.03], [4.42, 8.23, 3.12], [1.22, 0.88, 9.22], [0.04, 2.98, 10.29], [5.23, 4.84, 7.09], [3.83, 5.24, 4.29], [0.25, 4.89, 1.75], [4.46, 0.33, 3.21], [1.85, 9.34, 0.71], [10.23, 7.71, 1.69], [0.69, 2.36, 6.2], [7.43, 9.91, 8.98], [6.76, 8.38, 6.26], [3.3, 0.96, 0.31], [3.85, 2.23, 5.88], [9.72, 7.95, 4.32], [10.18, 4.71, 8.32], [8.93, 9.76, 2.44], [2.12, 4.46, 9.46], [8.69, 3.11, 1.87], [4.24, 3.44, 0.88], [2.16, 4.37, 6.45], [10.05, 9.64, 10.51], [5.21, 0.18, 5.96], [6.72, 5.62, 4.72], [3.05, 0.07, 7.66], [9.66, 4.18, 4.17], [8.44, 1.09, 0.3], [3.82, 5.97, 1.88], [1.44, 1.77, 3.9], [1.71, 8.71, 8.8], [1.96, 3.12, 1.49], [8.27, 0.14, 6.11], [1.81, 8.39, 6.04], [8.31, 5.43, 6.65], [7.27, 7.84, 0.93], [8.57, 6.15, 3.12], [6.95, 7.99, 3.72], [7.29, 4.45, 8.95], [8.92, 5.27, 10.55], [6.49, 2.73, 10.53], [9.22, 1.61, 3.86], [3.95, 2.83, 3.38], [1.71, 6.8, 0.42], [5.09, 0.35, 9.15], [1.64, 4.25, 3.76], [3.17, 6.41, 7.47], [9.04, 7.82, 7.11], [3.59, 2.69, 8.5], [6.22, 2.06, 7.79], [6.83, 7.21, 8.85], [10.24, 6.97, 9.37], [8.85, 2.87, 6.41], [0.1, 1.09, 1.57], [4.58, 5.49, 9.42], [6.24, 0.19, 0.83]], "Ti": [[4.5, 1.23, 7.45], [6.83, 1.14, 9.53], [9.57, 1.36, 5.62], [3.19, 4.23, 2.5], [9.93, 0.75, 9.59], [0.77, 8.81, 4.59], [0.66, 8.17, 10.23], [3.48, 4.61, 8.12], [0.15, 9.92, 1.75], [2.26, 2.83, 5.04], [8.17, 9.42, 7.33], [8.45, 7.9, 2.27]], "Zr": [[0.22, 2.9, 2.66], [0.04, 5.99, 3.4], [6.12, 8.77, 10.14], [7.62, 4.14, 3.43], [5.15, 7.05, 7.44]]}}, "density": {"method": "The volume that VASP's r²SCAN+rVV10 gave after the learned potential's quench.", "known_error": "It was 4% from the measured density (root mean square) in 45 oxide glasses and dense films.", "g_per_cm3": 7.24}, "thermal_conductivity": {"method": "Calculated by the harmonic theory of Allen and Feldman, in r²SCAN+rVV10 without spin, by our plane-wave PAW DFT code. That relaxed the cell's atoms again at its volume, to 0.003 eV/Å, and found its force constants by perturbation theory, at 500 eV and Γ. They were interpolated to 4×4×4 wavevectors, with the long-ranged forces of the Born charges. A mode's diffusivity sums its couplings to the others by the heat flux, and we gave that sum's delta function a Gaussian's standard deviation of 1.2 meV, which is four spacings of the lower half of the modes. The modes have Bose–Einstein statistics, and the structure is frozen at every temperature. Anharmonicity, the long free paths of sound waves, any electrons' heat and a film's interfaces are left out.", "known_error": "It usually reads low, and it failed its check on films. For about 55 bulk oxide glasses at room temperature, it gave a median 0.8 of the measured value, and 0.65 to 1.1 for eight in ten. About a quarter of those were measured as diffusivities, which we multiplied by our own heat capacities. For 19 oxide and nitride films the median was 0.8 too, but that range was 0.5 to 1.6, and it predicted the changes between one laboratory's films no better than assuming none. In–Zn and In–Ga–Zn oxides read 0.45 to 0.75, and no oxide of Hf or Zr could be checked. Other temperatures are nearly unchecked, and the cold values can be much lower still, as Si₃N₄'s was at 100 K.", "at_300_k_w_per_m_k": 0.951, "along_x_y_and_z_at_300_k_w_per_m_k": [0.959, 0.945, 0.949], "by_temperature_w_per_m_k": {"100 K": 0.421, "150 K": 0.613, "200 K": 0.762, "250 K": 0.872, "300 K": 0.951, "400 K": 1.05, "500 K": 1.11, "600 K": 1.14}}, "dielectric_response": {"method": "Perturbation theory in r²SCAN+rVV10 by our DFT code, on a shifted 2×2×2 mesh, with the ions' part from the harmonic modes at Γ. One soft mode can dominate that part in a cell.", "known_error": "These weren't themselves checked against measurements. In 356 oxide cells both constants were a median 2% above those of a method in VASP, whose static constant erred by about 25% against measured oxides. That one was 1.6 to 1.8 times too high for five of nine films with much La or Zr, and only 0.4 to 0.6 of the four highest measured constants, those of Nb₂O₅, SrTa₂O₆, LaLuO₃ and a bismuth borate.", "electronic_dielectric_constant": 5.01, "static_dielectric_constant": 26.7, "mean_born_charges_e": {"Hf": 5.18, "O": -2.56, "Ti": 5.0, "Zr": 5.26}}, "run_times": ["r²SCAN+rVV10 relaxation, perturbation theory with a field and Allen–Feldman sums in our DFT code (102 atoms): 677 s on 16 vCPUs (AMD EPYC)."]}